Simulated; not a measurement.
{"formula": "Bi2SnTe4", "space_group": "Cmcm", "property": "orbital make-up of the electronic states", "method": {"name": "r²SCAN+rVV10, with Löwdin's projections of the states", "program": "our DFT code", "known_error": "In our tests on 61 crystals, our DFT code and VASP agreed within 0.05 eV on a centre and 1 point on a share nine times in ten, but another choice of orbitals often changes a share by 10 to 60% of itself, and typically moves a centre by 0.1 eV, or by 0.3 for an early metal's d and 0.7 for a metal's p."}, "notes": ["Our DFT code projects the states on free atoms' orbitals, made orthogonal by Löwdin's method, and our own script averages over energy, so counts and shares are approximate.", "A shell's centre is the mean energy of the middle 80% of its filled states, over all its element's atoms, and its marks are the means around their 10% and 90% points. Its count includes its share of the bonds, so a formally empty shell has one too.", "Energies are from the valence-band top, and states are counted down to −17 eV. A shell may have gaps between its marks, so its centre is a mean and needn't be a level. Weight in a distant band can pull a mark far out, and the centre too.", "The shares of the highest filled and the lowest empty state are means over any states that are degenerate with them. Those within 0.3 eV can differ, since a flatter band nearby can outweigh that state.", "The rest of the states lies in shells that aren't named, such as most elements' outer s, or in no orbital, as between the atoms.", "These states are calculated without spin–orbit coupling, which would split Bi 6p, Sn 5p and Te 5p, and could mix or swap the make-up of the band edges.", "The remaining notes are on the crystal's structure and ground state.", "Without spin–orbit coupling, the gap in r²SCAN+rVV10 of a compound of Pb, Bi or Po can be far wider than the real one, as it is in PbTe and Bi₂Te₃.", "With spin–orbit coupling a gap in r²SCAN+rVV10 is usually too narrow, so it needn't be nearer the real one than the gap without."], "values": {"filled_shells": {"Bi 6s": {"electrons_per_atom": 2.0, "centre_eV": -10.75, "lower_mark_eV": -12.8, "upper_mark_eV": -4.5}, "Bi 6p": {"electrons_per_atom": 2.6, "centre_eV": null, "lower_mark_eV": null, "upper_mark_eV": -1.5}, "Sn 5s": {"electrons_per_atom": 1.9, "centre_eV": -5.96, "lower_mark_eV": -8.7, "upper_mark_eV": -1.0}, "Sn 5p": {"electrons_per_atom": 1.9, "centre_eV": null, "lower_mark_eV": null, "upper_mark_eV": -1.1}, "Te 5s": {"electrons_per_atom": 1.8, "centre_eV": -10.66, "lower_mark_eV": -12.3, "upper_mark_eV": -7.3}, "Te 5p": {"electrons_per_atom": 4.4, "centre_eV": -2.11, "lower_mark_eV": -4.9, "upper_mark_eV": -0.5}}, "shares_within_0.3_eV_of_the_valence_band_top_percent": {"Te 5p": 79, "Sn 5s": 8, "Bi 6s": 4, "Sn 5p": 3, "Bi 6p": 3, "Te 5s": 1, "the rest": 2}, "shares_within_0.3_eV_of_the_conduction_band_bottom_percent": {"Sn 5p": 51, "Bi 6p": 32, "Te 5p": 12, "Te 5s": 2, "the rest": 3}, "shares_of_the_highest_filled_state_percent": {"Te 5p": 73, "Sn 5s": 17, "Sn 5p": 5, "Bi 6s": 2, "Bi 6p": 1, "Te 5s": 1, "the rest": 1}, "shares_of_the_lowest_empty_state_percent": {"Sn 5p": 58, "Bi 6p": 35, "Te 5p": 3, "Te 5s": 2, "the rest": 2}}, "structure": {"cell": {"a": 4.387, "b": 14.582, "c": 15.125}, "sites": [["Bi", "8f", 0, 0.358, 0.0617], ["Sn", "4c", 0, 0.0899, 0.25], ["Te", "4a", 0, 0, 0], ["Te", "4c", 0, 0.4528, 0.25], ["Te", "8f", 0, 0.2762, 0.6248]], "relaxed_in": "r²SCAN+rVV10", "starting_structure": "a calculated one from the Alexandria database"}, "ground_state": {"method": "r²SCAN+rVV10", "program": "our DFT code", "energy_above_hull_meV_per_atom": 69, "magnetic_order": "none"}, "notes_on_the_results": {"notes": ["Part of Bi 6p lies far down, among the s bands, which pull its lower mark down to −9.3 eV, and can pull its centre too, which comes out at −3.62 eV, so neither is given as a value.", "Part of Sn 5p lies far down, among the s bands, which pull its lower mark down to −9.5 eV, and can pull its centre too, which comes out at −3.07 eV, so neither is given as a value.", "The remaining notes are on the crystal's structure and ground state.", "The crystal lies 69 meV per atom above another structure of this formula, one from the Materials Project in space group R-3m.", "Spin–orbit coupling takes the ground state's density of states at the Fermi level from 0.00 to 0.09 per eV per atom."]}, "run_times": {"this_property": ["Our DFT code, r²SCAN+rVV10 single point with density of states (14 atoms, 147 k-points, 676-point k-mesh for the density of states): 1.8 min on 16 vCPUs (Intel Xeon)."]}}